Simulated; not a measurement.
{"series": "Wet etching by NH₃, with 3 further water molecules: SiF₃ bound to SiH₃ through a bridge", "what_changes": "the bridge", "about": "These values are gathered from the members' own records, and the series may have further members that aren't given here. A pair of members is compared in the methods that have both. The methods disagree on it if two put it in opposite orders, each by more than any stated margin, and it's otherwise too close to tell if one is within that margin. Signs are counted likewise. A percentage is null where the mean size is within the margin. Agreement between methods doesn't show that they're right.", "quantities": [{"quantity": "the free-energy barrier at 25 °C, in kJ/mol, as the largest rise from the separate reactants, their complex or an intermediate", "methods_and_checks": ["Each cluster is a free molecule, whose name gives the bond that breaks after a dash, or as atoms 1 and 2 of its SMILES, and one step's rate isn't a film's etch rate. The functionals' values are def2-TZVPD single points by PySCF 2.15.1, in SMD water unless another continuum is named, on B3LYP-D4's structures, which a learned potential proposed, and with B3LYP-D4's vibrations. Any CCSD(T) is Psi4 1.11's DLPNO, with MP2's correction to the basis limit and ωB97M-V's solvation. The separate reactants are the cluster alone, and the etchant with its waters, each at 1 mol/L but for water, which is pure. Every method's barrier is along the path whose top is the lowest found by ωB97M-V, though it may start from a minimum beside that path, and every method's highest free energy is on that same path, which needn't be the lowest by the other methods. These calculations missed their check against measurements. ωB97M-V's barriers are 13 kJ/mol (17%) off on average for molecules in water, and order 49 of 53 clearly different pairs rightly, but its differences are about as far off as the measured ones are large. Against films' etch rates it's 27 kJ/mol (30%) off for Si, Ge and their compounds, and 44 (54%) too low for metals' oxides. It orders only 24 of 35 clear pairs of films rightly, and wrongly makes nitride faster than silica in dilute HF, and Ge slower than Si in H₂O₂."], "members": [{"member": "SiF₃–OSiH₃", "note": "Associative. Its record lists a doubt.", "ωB97M-V": 35.2, "PBE0-D3(BJ)": 42.6, "r²SCAN-D4": 36.5, "LC-ωPBE-D3(BJ)": 37.0, "CCSD(T)": 43.8, "ωB97M-V in C-PCM": 37.2}, {"member": "SiF₃–NHSiH₃", "note": "Associative.", "ωB97M-V": 48.9, "PBE0-D3(BJ)": 54.6, "r²SCAN-D4": 53.1, "LC-ωPBE-D3(BJ)": 53.3, "CCSD(T)": 49.0, "ωB97M-V in C-PCM": 46.6}], "agreement": {"margin": 4.0, "all methods": {"on_each_member's_sign": {"agree": 2, "disagree": 0}, "on_each_pair's_order": {"agree": 1, "disagree": 0}}, "PBE0-D3(BJ) against ωB97M-V": {"on_each_member's_sign": {"agree": 2, "disagree": 0}, "on_each_pair's_order": {"agree": 1, "disagree": 0}, "mean_difference": 6.55, "mean_absolute_difference_as_percent_of_the_mean_size": 15.6, "mean_absolute_difference_in_changes_between_members_as_percent_of_their_mean_size": 12.4}, "r²SCAN-D4 against ωB97M-V": {"on_each_member's_sign": {"agree": 2, "disagree": 0}, "on_each_pair's_order": {"agree": 1, "disagree": 0}, "mean_difference": 2.75, "mean_absolute_difference_as_percent_of_the_mean_size": 6.5, "mean_absolute_difference_in_changes_between_members_as_percent_of_their_mean_size": 21.2}, "LC-ωPBE-D3(BJ) against ωB97M-V": {"on_each_member's_sign": {"agree": 2, "disagree": 0}, "on_each_pair's_order": {"agree": 1, "disagree": 0}, "mean_difference": 3.1, "mean_absolute_difference_as_percent_of_the_mean_size": 7.4, "mean_absolute_difference_in_changes_between_members_as_percent_of_their_mean_size": 19.0}, "CCSD(T) against ωB97M-V": {"on_each_member's_sign": {"agree": 2, "disagree": 0}, "on_each_pair's_order": {"agree": 1, "disagree": 0}, "mean_difference": 4.35, "mean_absolute_difference_as_percent_of_the_mean_size": 10.3, "mean_absolute_difference_in_changes_between_members_as_percent_of_their_mean_size": 62.0}, "ωB97M-V in C-PCM against ωB97M-V": {"on_each_member's_sign": {"agree": 2, "disagree": 0}, "on_each_pair's_order": {"agree": 1, "disagree": 0}, "mean_difference": -0.15, "mean_absolute_difference_as_percent_of_the_mean_size": 5.1, "mean_absolute_difference_in_changes_between_members_as_percent_of_their_mean_size": 31.4}}}, {"quantity": "the path's highest free energy above the separate reactants at 25 °C, in kJ/mol", "methods_and_checks": ["Each cluster is a free molecule, whose name gives the bond that breaks after a dash, or as atoms 1 and 2 of its SMILES, and one step's rate isn't a film's etch rate. The functionals' values are def2-TZVPD single points by PySCF 2.15.1, in SMD water unless another continuum is named, on B3LYP-D4's structures, which a learned potential proposed, and with B3LYP-D4's vibrations. Any CCSD(T) is Psi4 1.11's DLPNO, with MP2's correction to the basis limit and ωB97M-V's solvation. The separate reactants are the cluster alone, and the etchant with its waters, each at 1 mol/L but for water, which is pure. Every method's barrier is along the path whose top is the lowest found by ωB97M-V, though it may start from a minimum beside that path, and every method's highest free energy is on that same path, which needn't be the lowest by the other methods. These calculations missed their check against measurements. ωB97M-V's barriers are 13 kJ/mol (17%) off on average for molecules in water, and order 49 of 53 clearly different pairs rightly, but its differences are about as far off as the measured ones are large. Against films' etch rates it's 27 kJ/mol (30%) off for Si, Ge and their compounds, and 44 (54%) too low for metals' oxides. It orders only 24 of 35 clear pairs of films rightly, and wrongly makes nitride faster than silica in dilute HF, and Ge slower than Si in H₂O₂."], "members": [{"member": "SiF₃–OSiH₃", "ωB97M-V": 33.9, "PBE0-D3(BJ)": 42.6, "r²SCAN-D4": 35.0, "LC-ωPBE-D3(BJ)": 36.6, "CCSD(T)": 43.8, "ωB97M-V in C-PCM": 37.2}, {"member": "SiF₃–NHSiH₃", "ωB97M-V": 28.2, "PBE0-D3(BJ)": 30.0, "r²SCAN-D4": 25.7, "LC-ωPBE-D3(BJ)": 30.9, "CCSD(T)": 31.1, "ωB97M-V in C-PCM": 28.8}], "agreement": {"margin": 4.0, "all methods": {"on_each_member's_sign": {"agree": 2, "disagree": 0}, "on_each_pair's_order": {"agree": 1, "disagree": 0}}, "PBE0-D3(BJ) against ωB97M-V": {"on_each_member's_sign": {"agree": 2, "disagree": 0}, "on_each_pair's_order": {"agree": 1, "disagree": 0}, "mean_difference": 5.25, "mean_absolute_difference_as_percent_of_the_mean_size": 16.9, "mean_absolute_difference_in_changes_between_members_as_percent_of_their_mean_size": 121.1}, "r²SCAN-D4 against ωB97M-V": {"on_each_member's_sign": {"agree": 2, "disagree": 0}, "on_each_pair's_order": {"agree": 1, "disagree": 0}, "mean_difference": -0.7, "mean_absolute_difference_as_percent_of_the_mean_size": 5.8, "mean_absolute_difference_in_changes_between_members_as_percent_of_their_mean_size": 63.2}, "LC-ωPBE-D3(BJ) against ωB97M-V": {"on_each_member's_sign": {"agree": 2, "disagree": 0}, "on_each_pair's_order": {"agree": 1, "disagree": 0}, "mean_difference": 2.7, "mean_absolute_difference_as_percent_of_the_mean_size": 8.7, "mean_absolute_difference_in_changes_between_members_as_percent_of_their_mean_size": 0.0}, "CCSD(T) against ωB97M-V": {"on_each_member's_sign": {"agree": 2, "disagree": 0}, "on_each_pair's_order": {"agree": 1, "disagree": 0}, "mean_difference": 6.4, "mean_absolute_difference_as_percent_of_the_mean_size": 20.6, "mean_absolute_difference_in_changes_between_members_as_percent_of_their_mean_size": 122.8}, "ωB97M-V in C-PCM against ωB97M-V": {"on_each_member's_sign": {"agree": 2, "disagree": 0}, "on_each_pair's_order": {"agree": 1, "disagree": 0}, "mean_difference": 1.95, "mean_absolute_difference_as_percent_of_the_mean_size": 6.3, "mean_absolute_difference_in_changes_between_members_as_percent_of_their_mean_size": 47.4}}}, {"quantity": "the free energy of the whole reaction with the neutral reagent, between separate molecules with no explicit water at 25 °C, in kJ/mol", "methods_and_checks": ["Each cluster is a free molecule, whose name gives the bond that breaks after a dash, or as atoms 1 and 2 of its SMILES, and one step's rate isn't a film's etch rate. The functionals' values are def2-TZVPD single points by PySCF 2.15.1, in SMD water unless another continuum is named, on B3LYP-D4's structures, which a learned potential proposed, and with B3LYP-D4's vibrations. Any CCSD(T) is Psi4 1.11's DLPNO, with MP2's correction to the basis limit and ωB97M-V's solvation. The separate reactants are the cluster alone, and the etchant with its waters, each at 1 mol/L but for water, which is pure.", "Against eight measured equilibria, ωB97M-V's net reactions are 28 kJ/mol (109%) too favourable for the four in which HF replaces a borate's OH, and 6 (47%) off on average for the rest."], "members": [{"member": "SiF₃–OSiH₃", "ωB97M-V": 32.6, "PBE0-D3(BJ)": 31.0, "r²SCAN-D4": 34.7, "LC-ωPBE-D3(BJ)": 30.8, "CCSD(T)": 37.2, "ωB97M-V in C-PCM": 39.7}, {"member": "SiF₃–NHSiH₃", "ωB97M-V": 0.7, "PBE0-D3(BJ)": 0.8, "r²SCAN-D4": 0.3, "LC-ωPBE-D3(BJ)": 0.6, "CCSD(T)": 2.5, "ωB97M-V in C-PCM": 1.6}], "agreement": {"margin": 4.0, "all methods": {"on_each_member's_sign": {"agree": 1, "disagree": 0, "too_close_to_tell": 1}, "on_each_pair's_order": {"agree": 1, "disagree": 0}}, "PBE0-D3(BJ) against ωB97M-V": {"on_each_member's_sign": {"agree": 1, "disagree": 0, "too_close_to_tell": 1}, "on_each_pair's_order": {"agree": 1, "disagree": 0}, "mean_difference": -0.75, "mean_absolute_difference_as_percent_of_the_mean_size": 5.1, "mean_absolute_difference_in_changes_between_members_as_percent_of_their_mean_size": 5.3}, "r²SCAN-D4 against ωB97M-V": {"on_each_member's_sign": {"agree": 1, "disagree": 0, "too_close_to_tell": 1}, "on_each_pair's_order": {"agree": 1, "disagree": 0}, "mean_difference": 0.85, "mean_absolute_difference_as_percent_of_the_mean_size": 7.5, "mean_absolute_difference_in_changes_between_members_as_percent_of_their_mean_size": 7.8}, "LC-ωPBE-D3(BJ) against ωB97M-V": {"on_each_member's_sign": {"agree": 1, "disagree": 0, "too_close_to_tell": 1}, "on_each_pair's_order": {"agree": 1, "disagree": 0}, "mean_difference": -0.95, "mean_absolute_difference_as_percent_of_the_mean_size": 5.7, "mean_absolute_difference_in_changes_between_members_as_percent_of_their_mean_size": 5.3}, "CCSD(T) against ωB97M-V": {"on_each_member's_sign": {"agree": 1, "disagree": 0, "too_close_to_tell": 1}, "on_each_pair's_order": {"agree": 1, "disagree": 0}, "mean_difference": 3.2, "mean_absolute_difference_as_percent_of_the_mean_size": 19.2, "mean_absolute_difference_in_changes_between_members_as_percent_of_their_mean_size": 8.8}, "ωB97M-V in C-PCM against ωB97M-V": {"on_each_member's_sign": {"agree": 1, "disagree": 0, "too_close_to_tell": 1}, "on_each_pair's_order": {"agree": 1, "disagree": 0}, "mean_difference": 4.0, "mean_absolute_difference_as_percent_of_the_mean_size": 24.0, "mean_absolute_difference_in_changes_between_members_as_percent_of_their_mean_size": 19.4}}}]}